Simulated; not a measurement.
{"formula": "C6H8N2", "space_group": "P2_1/c", "property": "relaxed structure and formation energy", "method": {"name": "r²SCAN+rVV10", "program": "dft", "known_error": "On molecular and organic crystals with hydrogen in our tests, none with a Hubbard U, it put 14 formation energies 0.1 eV per atom below their measured enthalpies, and made volumes 5% too small, on average. Its competing phases and elements may have used any of our builds. Put on one zero, their energies agreed within 0.13 meV per atom in nine of ten, but about one magnetic run in fifty ended in another state."}, "notes": ["The hull is built from a list of measured and predicted phases of these elements, in the same method. Most of those were relaxed by a learned potential and then loosely by DFT, which in a few left the potential's cell as it was.", "The formation energy leaves out zero-point energy, which matters with so much hydrogen.", "The cohesive energy is relative to free atoms, and not to free molecules.", "An organic compound can lie far above the hull and still keep, since its bonds change only over high barriers.", "The groups are judged by their atoms' distances, and leave out bonds to metals.", "A label such as C1 counts that element's sites, in the structure's order.", "The formation energy is relative to graphite, H₂ molecules and N₂ molecules.", "In a crystal of molecules, the gap in r²SCAN+rVV10 was typically 35 to 45% narrower than by G₀W₀ in our tests."], "values": {"formation_energy_eV_per_atom": -0.055, "energy_above_hull_meV_per_atom": 167, "cohesive_energy_eV_per_atom": 4.71, "band_gap_eV": 3.15, "gap_is_direct": false, "least_direct_gap_eV": 3.21, "density_g_per_cm3": 1.29, "volume_Å3_per_atom": 8.68, "magnetic_order": "none", "covalent_groups_of_non_metals_per_formula_unit": {"C6H8N2": 1}, "dimensions_of_bonding": 0, "is_polar": false, "nearest_neighbours_Å": {"C–H": 1.09, "C–N": 1.33}, "neighbours": {"C1 and C4": "1 N at 1.33 to 1.34 Å and 2 C at 1.39 to 1.49 Å", "C2 and C5": "1 H at 1.09 Å, 1 N at 1.33 Å and 1 C at 1.39 to 1.40 Å (N–C–C 122°)", "C3 and C6": "3 H at 1.09 Å and 1 C at 1.49 Å", "H1, H2, H3, H4, H5, H6, H7 and H8": "1 C at 1.09 Å", "N1 and N2": "2 C at 1.33 to 1.34 Å (117 to 118° apart)"}, "lowest_mixture_of_other_formulas": [{"formula": "NH3", "space_group": "P2_13", "share_of_atoms": 0.5, "formation_energy_eV_per_atom": -0.365, "structure_is_from": "the Materials Project"}, {"formula": "C", "share_of_atoms": 0.344}, {"formula": "CH4", "space_group": "I-43m", "share_of_atoms": 0.156, "formation_energy_eV_per_atom": -0.258, "structure_is_from": "the Materials Project"}], "energy_above_that_mixture_meV_per_atom": 167}, "measured": ["Measured at 5 K: a = 7.452 Å, b = 10.725 Å, c = 7.287 Å and β = 90.37° (Kaiser-Morris et al., Acta Crystallographica E, 2001; COD 2200607). The relaxed volume is 4.7% smaller. In the measured cell, the relaxed fractional coordinates put every atom but H within 0.03 Å of its measured place, and every H within 0.11 Å. A measured place of H is often rough, above all where it was found with X-rays, which hardly see H and put it too near the atom that it is bonded to.", "Measured: volume 9.10 Å³/atom (5 K, diffraction)."], "structure": {"cell": {"a": 7.381, "b": 10.614, "c": 7.088, "beta": 89.6}, "sites": [["C", "4e", 0.0321, 0.1561, 0.266], ["C", "4e", 0.0984, 0.0353, 0.3044], ["C", "4e", 0.1515, 0.6727, 0.318], ["C", "4e", 0.2968, 0.2406, 0.375], ["C", "4e", 0.3613, 0.1195, 0.4098], ["C", "4e", 0.4079, 0.1456, 0.9174], ["H", "4e", 0.0153, 0.5474, 0.7771], ["H", "4e", 0.1492, 0.6424, 0.4657], ["H", "4e", 0.1941, 0.7289, 0.8139], ["H", "4e", 0.2507, 0.6144, 0.2435], ["H", "4e", 0.3259, 0.0753, -0.0089], ["H", "4e", 0.4585, 0.102, 0.7875], ["H", "4e", 0.4756, 0.6697, 0.4963], ["H", "4e", 0.4958, 0.1057, 0.468], ["N", "4e", 0.1316, 0.242, 0.8024], ["N", "4e", 0.2625, 0.0168, 0.3758]], "relaxed_in": "r²SCAN+rVV10", "before_relaxation": {"source": "a measured one from the Crystallography Open Database", "space_group": "P2_1/c", "cell": {"a": 7.452, "b": 10.725, "c": 7.287, "beta": 90.37}, "sites": [["C", "4e", 0.0343, 0.155, 0.267], ["C", "4e", 0.1008, 0.0353, 0.3049], ["C", "4e", 0.1488, 0.6713, 0.3159], ["C", "4e", 0.2962, 0.2398, 0.3756], ["C", "4e", 0.3607, 0.1198, 0.4117], ["C", "4e", 0.4063, 0.1466, 0.9172], ["H", "4e", 0.0196, 0.547, 0.7764], ["H", "4e", 0.1497, 0.6386, 0.4577], ["H", "4e", 0.1874, 0.7316, 0.8166], ["H", "4e", 0.2475, 0.6173, 0.2416], ["H", "4e", 0.3307, 0.0821, 0.0003], ["H", "4e", 0.4453, 0.0992, 0.7929], ["H", "4e", 0.4716, 0.671, 0.5098], ["H", "4e", 0.4946, 0.1063, 0.4705], ["N", "4e", 0.1324, 0.2431, 0.8031], ["N", "4e", 0.2635, 0.0172, 0.3776]]}}, "notes_on_the_results": {"notes": ["DFT reaches this structure both by itself and after a learned potential has taken the relaxation's first steps. No distortion of lower symmetry was looked for, except any that an order of spins or orbitals brings, so the crystal may be unstable against one.", "The strongest bonds, judged by their lengths, form separate C₆H₈N₂ groups, and the shortest contact between those is H–H at 2.28 Å. Between atoms other than H it is C–C at 3.21 Å.", "Another structure of this formula, a measured one (COD 2236849) in space group P2_1/c too, made of separate C₆H₈N₂ molecules whose atoms are bonded differently, lies 45 meV per atom below the crystal. That structure has a formation energy of −0.100 eV per atom and 8.7 Å³ per atom, and is listed with 64 atoms in its primitive cell. On its own mesh of k-points, that structure's gap is 3.3 eV in r²SCAN+rVV10.", "No moments survive from a start with parallel spins.", "The band gap is indirect, from the zone-boundary point k = (0.5, 0, 0) to Γ. The least direct gap lies at Γ. Here k is in the reciprocal axes of the conventional cell."]}, "run_times": {"relaxation_and_ground_state": ["The learned potential PET-MAD, first guess at the structure, which DFT may not use (64 atoms): 32 s on 4 vCPUs (AMD EPYC).", "r²SCAN+rVV10 single point, 2 runs (64 atoms, spin-polarised): 11 s (24 k-points) and 16 s (3×3×3 k-mesh) on 16 vCPUs (Intel Xeon).", "r²SCAN+rVV10 relaxation, 5 runs (64 atoms): from 11 s (24 k-points, 2 steps) to 24 s (72 k-points, 2 steps) on 16 vCPUs, summing to 80 s.", "r²SCAN+rVV10 single point with band energies, 2 runs (64 atoms, 24 k-points): 9 s (bands at 56 k-points) and 15 s (bands at 21 k-points) on 16 vCPUs.", "Together these used 37 vCPU-minutes."]}}